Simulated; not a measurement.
{"formula": "Ca2IrAl3", "space_group": "P6_3/mmc", "property": "phonon-limited electrical resistivity", "method": {"name": "Harmonic phonons and their coupling to the electrons by linear response in PBEsol, with spin–orbit coupling, and then the Boltzmann equation, whose result our own script scales to the converged plasma energy", "program": "dft", "known_error": "In our tests on 16 heavy metals it gave 0.6 to 1.3 times the measured resistivities, and typically 0.85 times."}, "notes": ["The mesh of phonons stands for a supercell 11 Å wide. The electrons' smearing of 0.4 eV, with which the phonons were calculated, can hide a weak charge-density wave. For the sums over the Fermi surface, the phonons and their coupling were interpolated onto a much denser mesh.", "The resistivity that is given without an axis is the inverse of the conductivity's mean over directions, the mean free path is a mean too, and the plasma energy a root mean square.", "The mean free path isn't scaled to the converged plasma energy, and its convergence with the mesh for the Fermi surface wasn't checked. With an eighth of the points on the mesh for the Fermi surface, the resistivity comes out within 1%, and the wire's differs by under 1%. The full mesh's density of states is within 3% of the converged one. The phonons' own mesh wasn't refined.", "In our tests on 19 superconductors, which were without spin–orbit coupling, λ in PBEsol missed the value inferred from experiment by a factor of 1.4 on average.", "It's in PBEsol since we don't run r²SCAN's linear response with spin–orbit coupling."], "caution": "Some of these results are doubtful; see the notes after them.", "values": {"resistivity_300K_microohm_cm": 44, "resistivity_by_axis_300K_microohm_cm": {"a": 42, "c": 49}, "resistivity_rise_300K_percent_per_K": 0.38, "resistivity_77K_microohm_cm": 5.5, "resistivity_of_8nm_wire_along_best_of_three_axes_300K_microohm_cm": 65, "current_weighted_mean_free_path_300K_nm": 5.3, "drude_lifetime_300K_fs": 12, "electronic_thermal_conductivity_by_wiedemann_franz_300K_W_per_m_K": 17, "plasma_energy_eV": 3.0, "plasma_energy_by_axis_eV": {"a": 3.1, "c": 2.8}, "root_mean_square_fermi_speed_1e6_m_per_s": 0.36, "states_of_both_spins_at_fermi_level_per_eV_per_atom": 0.5, "electron_phonon_coupling_lambda": 0.37, "transport_electron_phonon_coupling": 0.36, "phonon_energy_below_which_half_of_the_transport_coupling_lies_meV": 22, "phonon_energy_below_which_half_of_the_resistivity_at_77K_lies_meV": 17}, "structure": {"cell": {"a": 5.571, "c": 8.706}, "sites": [["Ca", "4f", "1/3", "2/3", 0.0537], ["Ir", "2a", 0, 0, 0], ["Al", "6h", 0.841, 0.682, 0.25]], "relaxed_in": "r²SCAN", "starting_structure": "a calculated one from the Open Quantum Materials Database"}, "ground_state": {"method": "r²SCAN", "program": "dft", "energy_above_hull_meV_per_atom": 0, "magnetic_order": "none"}, "notes_on_the_results": {"notes": ["The values aren't for the structure given, but for the one to which it relaxes again in PBEsol without spin–orbit coupling, where its volume is 1.8% smaller.", "The density of states is averaged over much less than 0.1 eV, and a mean over that range differs from it.", "In μΩ cm, the resistivity is 1207 times the transport coupling, λ_tr, over the square of the plasma energy in eV, times 0.93 for how fully 300 K excites the phonons, and times 0.98 for the rest: the current favours the states that scatter least, and the bands change within kT of the Fermi level. The rise with temperature and the value at 77 K are by Ziman's formula, which at 77 K lay 10 to 80% above the full Boltzmann equation in our tests.", "The wire is a square one along a, the best of three directions at right angles, whose walls scatter every electron diffusely. Wires in other directions may differ: in our two tests on cubic metals, they gave up to 7% more in NiAl, and about twice as much in ReO₃."]}, "run_times": {"this_property": ["PBEsol single point, 2 runs (12 atoms): 8 s (48 k-points) and 21 s (486 k-points) on 4 vCPUs (Intel Xeon).", "PBEsol relaxation (12 atoms, 245 k-points, 5 steps): 17 s on 4 vCPUs (Intel Xeon).", "PBEsol+SOC DFPT electron–phonon coupling with its ground state, Boltzmann resistivity and Eliashberg equations (12 atoms, 6×6×6 k-mesh, 2×2×2 q-mesh, 16×16×16 fine k- and q-mesh): 28 min on 60 vCPUs (Intel Xeon).", "Together these used 28 vCPU-hours."]}}